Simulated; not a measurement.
{"material": "monolayer InSe on As(0001)", "family": "contacts to monolayer semiconductors", "design": {"channel": "InSe", "contact": "As", "face": null}, "system": "monolayer InSe on As(0001)", "channel": "InSe", "contact": "As", "contact_structure": "arsenic type", "contact_face": "(0001)", "method": "One unstrained sheet on a slab of the contact, relaxed in r²SCAN+rVV10 by our DFT code, with 0.1 eV of Gaussian smearing, from a structure that the learned potential PET-MAD had chosen and relaxed. The free sheet's HSE06 band edges, with spin–orbit shifts from r²SCAN in VASP, are placed by the electrostatic potential at the sheet's innermost atoms. The values are the cells' weighted mean.", "check_against_measurements": {"summary": "Against published spectra of 18 monolayers on clean conductors (such as those of Bruix et al.), hole barriers were 0.20 eV off (root mean square, and 0.64 at worst), and the change from one channel to another 0.13 eV off, while three monolayer transistors' electron barriers (Xing et al. and Liu et al.) were 0.16 to 0.63 eV under the calculated ones. The change from one contact to another is much less sure: in those spectra it was 0.23 eV off, no better than predicting no change (0.20), and in devices, mostly of thicker flakes that were calculated as one sheet, it was 0.34 eV off against 0.42, a gain that rests on one laboratory's series, with only 5 of 14 large calculated changes measured at half their size or more. One more measured contact gave no result, as its relaxation didn't settle. A later comparison, with one spectrum each of MoSSe, WSSe, PtTe₂, phosphorene, arsenene and PbI₂ (such as that of Sakano et al.), was worse: their hole barriers were 0.38 eV off (0.73 for phosphorene), and a change of channel 0.41 eV, against 0.73 for predicting none. Beyond those, only the dichalcogenides of Mo and W, PtSe₂, InSe and GaSe were compared. The other properties, the metallic compounds and most of the other contacts weren't.", "properties": {"electron barrier": {"bar": "missed, with an error of 0.23 eV in a change of contact in spectra, against 0.20 for predicting no change, though it met the bar in devices and, over all the spectra, for a change of channel", "least_change_taken_as_resolved": "0.45 eV"}, "hole barrier": {"bar": "missed, with an error of 0.23 eV in a change of contact in spectra, against 0.20 for predicting no change, though it met the bar in devices and, over all the spectra, for a change of channel", "least_change_taken_as_resolved": "0.45 eV"}}, "failed": {"a barrier's change between two contacts, against spectra": "an error in a change of 0.23 eV, against a bar of 0.40 and 0.20 for predicting no change, though it beat that against devices"}}, "limits": "This is an ideal, clean and static contact to an undoped sheet, unlike a metal that is evaporated straight onto one. The free sheet's edges are moved rigidly, which leaves out the contact's screening of the gap and the mixing of their states. Barriers read from transistors can be far lower. Only pure Fe, Co and Ni have spin, and no charge density wave is looked for, though a contact's free top layer can relax into one. The sheet can shift one thin slab's work function by up to about 0.3 eV.", "definitions": "The electron barrier is the sheet's conduction edge less the Fermi level, and the hole barrier the Fermi level less its valence edge. The spacing is between the two facing planes of atoms. The work of separation parts the two without letting either relax.", "free_sheet": {"structure": "GaSe type", "lattice_A": [4.007, 4.007], "ionisation_energy_eV": 6.473, "electron_affinity_eV": 4.061}, "values": {"electron_barrier_eV": 0.562, "hole_barrier_eV": 1.85, "work_function_of_slab_underside_eV": 4.652, "vacuum_level_change_on_adding_sheet_eV": -0.005, "rigid_work_of_separation_J_per_m2": 0.228, "spacing_between_outer_planes_A": 3.37}, "cells": [{"contact_thickness": "6 planes", "contact_strains": [0.0242, 0.0242], "area_A2": 166.87, "weight": 0.5, "values": {"electron_barrier_eV": 0.576, "hole_barrier_eV": 1.836, "work_function_of_slab_underside_eV": 4.666, "vacuum_level_change_on_adding_sheet_eV": -0.005, "rigid_work_of_separation_J_per_m2": 0.226, "spacing_between_outer_planes_A": 3.381}, "largest_force_eV_per_A": 0.037, "structure_from_learned_potential": {"cell_A": [[0.0, 13.881, 0.0], [-12.021, -6.941, 0.0], [0.0, 0.0, 31.153]], "symbols": ["In", "In", "Se", "Se", "In", "In", "Se", "Se", "In", "In", "Se", "Se", "In", "In", "Se", "Se", "In", "In", "Se", "Se", "In", "In", "Se", "Se", "In", "In", "Se", "Se", "In", "In", "Se", "Se", "In", "In", "Se", "Se", "In", "In", "Se", "Se", "In", "In", "Se", "Se", "In", "In", "Se", "Se", "As", "As", "As", "As", "As", "As", "As", "As", "As", "As", "As", "As", "As", "As", "As", "As", "As", "As", "As", "As", "As", "As", "As", "As", "As", "As", "As", "As", "As", "As", "As", "As", "As", "As", "As", "As", "As", "As", "As", "As", "As", "As", "As", "As", "As", "As", "As", "As", "As", "As", "As", "As", "As", "As", "As", "As", "As", "As", "As", "As", "As", "As", "As", "As", "As", "As", "As", "As", "As", "As", "As", "As", "As", "As", "As", "As", "As", "As"], "positions_A": [[-17.818, 1.537, 22.855], [-17.808, 1.529, 20.053], [-17.832, 3.85, 24.14], [-17.798, 3.83, 18.747], [-13.814, 1.534, 22.845], [-13.809, 1.508, 20.042], [-13.805, 3.842, 24.141], [-13.783, 3.835, 18.78], [-15.817, 4.996, 22.871], [-15.803, 4.964, 20.073], [-15.832, 7.317, 24.144], [-15.799, 7.278, 18.799], [-17.819, 8.476, 22.833], [-17.826, 8.459, 20.03], [-17.823, 10.782, 24.132], [-17.828, 10.777, 18.747], [-11.802, 5.006, 22.861], [-11.782, 4.996, 20.063], [-11.8, 7.316, 24.153], [-11.795, 7.337, 18.82], [-13.815, 8.478, 22.891], [-13.82, 8.468, 20.097], [-13.809, 10.807, 24.14], [-13.846, 10.774, 18.79], [-15.823, 11.952, 22.86], [-15.843, 11.942, 20.06], [-15.813, 14.266, 24.141], [-15.821, 14.246, 18.748], [-7.797, 5.009, 22.845], [-7.794, 5.011, 20.042], [-7.794, 7.315, 24.143], [-7.796, 7.335, 18.762], [-9.798, 8.484, 22.873], [-9.783, 8.497, 20.077], [-9.806, 10.809, 24.128], [-9.812, 10.794, 18.754], [-11.811, 11.953, 22.834], [-11.818, 11.949, 20.03], [-11.796, 14.268, 24.109], [-11.818, 14.253, 18.721], [-7.799, 11.944, 22.829], [-7.788, 11.936, 20.023], [-7.811, 14.262, 24.098], [-7.793, 14.239, 18.72], [-9.805, 15.42, 22.801], [-9.802, 15.407, 19.991], [-9.795, 17.715, 24.119], [-9.787, 17.745, 18.739], [-0.023, -0.029, 15.345], [-0.89, 3.717, 15.37], [-3.693, 1.096, 15.359], [-6.485, -1.587, 15.423], [-9.246, -4.306, 15.407], [-1.845, 7.471, 15.434], [-4.6, 4.803, 15.419], [-7.4, 2.138, 15.426], [-10.164, -0.548, 15.433], [-2.807, 11.226, 15.392], [-5.558, 8.536, 15.45], [-8.338, 5.841, 15.425], [-11.125, 3.185, 15.414], [-8.952, 3.719, 14.16], [-9.853, 7.443, 14.129], [-0.642, 11.709, 14.112], [-3.41, 9.061, 14.172], [-6.166, 6.402, 14.182], [-10.757, -2.678, 14.137], [-1.538, 1.602, 14.079], [-4.344, -1.06, 14.128], [-7.084, -3.748, 14.171], [-11.718, 1.046, 14.164], [-2.454, 5.346, 14.149], [-5.255, 2.693, 14.134], [-8.021, 0.003, 14.163], [-10.48, 5.339, 11.808], [-11.405, -4.805, 11.808], [-2.158, -0.534, 11.808], [-4.932, 10.678, 11.808], [-7.706, 8.008, 11.808], [-0.308, 5.873, 11.808], [-3.082, 3.203, 11.808], [-5.857, 0.534, 11.808], [-8.631, -2.136, 11.808], [-1.233, 9.61, 11.808], [-4.007, 6.941, 11.808], [-6.781, 4.271, 11.808], [-9.556, 1.602, 11.808], [-7.398, 2.136, 10.55], [-8.322, 5.873, 10.55], [-11.097, 3.203, 10.55], [-1.849, 7.474, 10.55], [-4.624, 4.805, 10.55], [-9.247, -4.271, 10.55], [-12.021, 6.941, 10.55], [-2.774, 11.212, 10.55], [-5.548, 8.542, 10.55], [-10.172, -0.534, 10.55], [-0.925, 3.737, 10.55], [-3.699, 1.068, 10.55], [-6.473, -1.602, 10.55], [-8.939, 3.737, 8.264], [-9.864, 7.474, 8.264], [-0.616, 11.746, 8.264], [-3.391, 9.076, 8.264], [-6.165, 6.407, 8.264], [-10.788, -2.669, 8.264], [-1.541, 1.602, 8.264], [-4.315, -1.068, 8.264], [-7.09, -3.737, 8.264], [-11.713, 1.068, 8.264], [-2.466, 5.339, 8.264], [-5.24, 2.669, 8.264], [-8.014, 0.0, 8.264], [-5.857, 0.534, 7.0], [-6.781, 4.271, 7.0], [-9.556, 1.602, 7.0], [-0.308, 5.873, 7.0], [-3.082, 3.203, 7.0], [-7.706, 8.008, 7.0], [-10.48, 5.339, 7.0], [-1.233, 9.61, 7.0], [-4.007, 6.941, 7.0], [-8.631, -2.136, 7.0], [-11.405, -4.805, 7.0], [-2.158, -0.534, 7.0], [-4.932, 10.678, 7.0]]}, "structure_after_dft": {"cell_A": [[0.0, 13.881, 0.0], [-12.021, -6.941, 0.0], [0.0, 0.0, 31.153]], "symbols": ["In", "In", "Se", "Se", "In", "In", "Se", "Se", "In", "In", "Se", "Se", "In", "In", "Se", "Se", "In", "In", "Se", "Se", "In", "In", "Se", "Se", "In", "In", "Se", "Se", "In", "In", "Se", "Se", "In", "In", "Se", "Se", "In", "In", "Se", "Se", "In", "In", "Se", "Se", "In", "In", "Se", "Se", "As", "As", "As", "As", "As", "As", "As", "As", "As", "As", "As", "As", "As", "As", "As", "As", "As", "As", "As", "As", "As", "As", "As", "As", "As", "As", "As", "As", "As", "As", "As", "As", "As", "As", "As", "As", "As", "As", "As", "As", "As", "As", "As", "As", "As", "As", "As", "As", "As", "As", "As", "As", "As", "As", "As", "As", "As", "As", "As", "As", "As", "As", "As", "As", "As", "As", "As", "As", "As", "As", "As", "As", "As", "As", "As", "As", "As", "As"], "positions_A": [[-17.816, 1.528, 22.781], [-17.81, 1.529, 19.992], [-17.832, 3.838, 24.062], [-17.803, 3.834, 18.706], [-13.816, 1.525, 22.778], [-13.81, 1.513, 19.989], [-13.806, 3.833, 24.068], [-13.786, 3.84, 18.739], [-15.816, 4.986, 22.803], [-15.808, 4.971, 20.02], [-15.832, 7.305, 24.071], [-15.807, 7.289, 18.768], [-17.826, 8.468, 22.782], [-17.835, 8.461, 19.995], [-17.825, 10.779, 24.061], [-17.828, 10.773, 18.711], [-11.8, 4.999, 22.804], [-11.788, 4.996, 20.022], [-11.797, 7.314, 24.077], [-11.806, 7.333, 18.782], [-13.816, 8.473, 22.83], [-13.821, 8.472, 20.052], [-13.817, 10.802, 24.072], [-13.839, 10.776, 18.756], [-15.827, 11.948, 22.793], [-15.842, 11.946, 20.007], [-15.816, 14.26, 24.067], [-15.819, 14.246, 18.699], [-7.796, 5.008, 22.777], [-7.797, 5.014, 19.989], [-7.792, 7.312, 24.067], [-7.8, 7.335, 18.71], [-9.794, 8.479, 22.803], [-9.786, 8.494, 20.019], [-9.805, 10.8, 24.057], [-9.82, 10.798, 18.718], [-11.814, 11.949, 22.784], [-11.819, 11.955, 19.997], [-11.8, 14.267, 24.046], [-11.814, 14.255, 18.688], [-7.799, 11.939, 22.766], [-7.794, 11.941, 19.976], [-7.813, 14.251, 24.042], [-7.796, 14.243, 18.679], [-9.802, 15.412, 22.75], [-9.798, 15.41, 19.956], [-9.789, 17.713, 24.051], [-9.792, 17.744, 18.704], [-0.014, -0.018, 15.291], [-0.894, 3.726, 15.315], [-3.692, 1.095, 15.304], [-6.476, -1.58, 15.352], [-9.243, -4.296, 15.339], [-1.842, 7.476, 15.363], [-4.604, 4.812, 15.356], [-7.401, 2.146, 15.357], [-10.161, -0.542, 15.356], [-2.797, 11.232, 15.325], [-5.554, 8.544, 15.379], [-8.337, 5.85, 15.353], [-11.122, 3.194, 15.338], [-8.951, 3.726, 14.08], [-9.855, 7.452, 14.058], [-0.637, 11.725, 14.043], [-3.404, 9.07, 14.095], [-6.164, 6.408, 14.104], [-10.759, -2.674, 14.064], [-1.534, 1.608, 14.026], [-4.334, -1.051, 14.055], [-7.081, -3.738, 14.094], [-11.715, 1.053, 14.083], [-2.451, 5.348, 14.08], [-5.248, 2.696, 14.069], [-8.015, 0.012, 14.084], [-10.48, 5.339, 11.843], [-11.405, -4.805, 11.843], [-2.158, -0.534, 11.843], [-4.932, 10.678, 11.843], [-7.706, 8.008, 11.843], [-0.308, 5.873, 11.843], [-3.082, 3.203, 11.843], [-5.857, 0.534, 11.843], [-8.631, -2.136, 11.843], [-1.233, 9.61, 11.843], [-4.007, 6.941, 11.843], [-6.781, 4.271, 11.843], [-9.556, 1.602, 11.843], [-7.398, 2.136, 10.597], [-8.322, 5.873, 10.597], [-11.097, 3.203, 10.597], [-1.849, 7.474, 10.597], [-4.624, 4.805, 10.597], [-9.247, -4.271, 10.597], [-12.021, 6.941, 10.597], [-2.774, 11.212, 10.597], [-5.548, 8.542, 10.597], [-10.172, -0.534, 10.597], [-0.925, 3.737, 10.597], [-3.699, 1.068, 10.597], [-6.473, -1.602, 10.597], [-8.939, 3.737, 8.393], [-9.864, 7.474, 8.393], [-0.616, 11.746, 8.393], [-3.391, 9.076, 8.393], [-6.165, 6.407, 8.393], [-10.788, -2.669, 8.393], [-1.541, 1.602, 8.393], [-4.315, -1.068, 8.393], [-7.09, -3.737, 8.393], [-11.713, 1.068, 8.393], [-2.466, 5.339, 8.393], [-5.24, 2.669, 8.393], [-8.014, 0.0, 8.393], [-5.857, 0.534, 7.123], [-6.781, 4.271, 7.123], [-9.556, 1.602, 7.123], [-0.308, 5.873, 7.123], [-3.082, 3.203, 7.123], [-7.706, 8.008, 7.123], [-10.48, 5.339, 7.123], [-1.233, 9.61, 7.123], [-4.007, 6.941, 7.123], [-8.631, -2.136, 7.123], [-11.405, -4.805, 7.123], [-2.158, -0.534, 7.123], [-4.932, 10.678, 7.123]]}}, {"contact_thickness": "8 planes", "contact_strains": [0.0242, 0.0242], "area_A2": 166.87, "weight": 0.5, "values": {"electron_barrier_eV": 0.548, "hole_barrier_eV": 1.864, "work_function_of_slab_underside_eV": 4.639, "vacuum_level_change_on_adding_sheet_eV": -0.005, "rigid_work_of_separation_J_per_m2": 0.23, "spacing_between_outer_planes_A": 3.359}, "largest_force_eV_per_A": 0.003, "structure_from_learned_potential": {"cell_A": [[0.0, 13.881, 0.0], [-12.021, -6.941, 0.0], [0.0, 0.0, 34.714]], "symbols": ["In", "In", "Se", "Se", "In", "In", "Se", "Se", "In", "In", "Se", "Se", "In", "In", "Se", "Se", "In", "In", "Se", "Se", "In", "In", "Se", "Se", "In", "In", "Se", "Se", "In", "In", "Se", "Se", "In", "In", "Se", "Se", "In", "In", "Se", "Se", "In", "In", "Se", "Se", "In", "In", "Se", "Se", "As", "As", "As", "As", "As", "As", "As", "As", "As", "As", "As", "As", "As", "As", "As", "As", "As", "As", "As", "As", "As", "As", "As", "As", "As", "As", "As", "As", "As", "As", "As", "As", "As", "As", "As", "As", "As", "As", "As", "As", "As", "As", "As", "As", "As", "As", "As", "As", "As", "As", "As", "As", "As", "As", "As", "As", "As", "As", "As", "As", "As", "As", "As", "As", "As", "As", "As", "As", "As", "As", "As", "As", "As", "As", "As", "As", "As", "As", "As", "As", "As", "As", "As", "As", "As", "As", "As", "As", "As", "As", "As", "As", "As", "As", "As", "As", "As", "As", "As", "As", "As", "As", "As", "As"], "positions_A": [[-17.805, 1.537, 26.419], [-17.795, 1.527, 23.613], [-17.823, 3.849, 27.706], [-17.782, 3.828, 22.307], [-13.804, 1.533, 26.406], [-13.796, 1.507, 23.601], [-13.794, 3.841, 27.703], [-13.769, 3.834, 22.34], [-15.808, 4.995, 26.436], [-15.788, 4.964, 23.635], [-15.823, 7.317, 27.705], [-15.784, 7.275, 22.359], [-17.81, 8.478, 26.394], [-17.812, 8.456, 23.589], [-17.811, 10.783, 27.696], [-17.815, 10.774, 22.306], [-11.789, 5.003, 26.425], [-11.77, 4.996, 23.625], [-11.787, 7.316, 27.714], [-11.783, 7.337, 22.38], [-13.803, 8.48, 26.457], [-13.806, 8.465, 23.661], [-13.797, 10.812, 27.702], [-13.835, 10.769, 22.351], [-15.813, 11.957, 26.423], [-15.83, 11.939, 23.62], [-15.802, 14.268, 27.708], [-15.809, 14.243, 22.308], [-7.783, 5.01, 26.407], [-7.782, 5.009, 23.601], [-7.78, 7.314, 27.71], [-7.785, 7.336, 22.323], [-9.782, 8.484, 26.438], [-9.772, 8.495, 23.639], [-9.794, 10.811, 27.691], [-9.8, 10.792, 22.314], [-11.798, 11.956, 26.395], [-11.806, 11.947, 23.59], [-11.784, 14.272, 27.67], [-11.807, 14.25, 22.278], [-7.787, 11.944, 26.39], [-7.775, 11.934, 23.583], [-7.801, 14.263, 27.659], [-7.778, 14.237, 22.277], [-9.793, 15.42, 26.356], [-9.788, 15.406, 23.545], [-9.78, 17.713, 27.68], [-9.775, 17.747, 22.297], [-0.028, -0.029, 18.923], [-0.89, 3.712, 18.946], [-3.691, 1.097, 18.937], [-6.483, -1.587, 19.002], [-9.247, -4.312, 18.984], [-1.846, 7.468, 19.012], [-4.599, 4.804, 18.998], [-7.399, 2.14, 19.004], [-10.166, -0.552, 19.009], [-2.809, 11.23, 18.972], [-5.559, 8.536, 19.029], [-8.342, 5.84, 19.004], [-11.13, 3.187, 18.992], [-8.956, 3.719, 17.739], [-9.857, 7.439, 17.705], [-0.647, 11.712, 17.689], [-3.412, 9.062, 17.75], [-6.168, 6.401, 17.76], [-10.758, -2.684, 17.712], [-1.539, 1.599, 17.652], [-4.344, -1.058, 17.704], [-7.085, -3.749, 17.749], [-11.72, 1.045, 17.742], [-2.453, 5.343, 17.725], [-5.252, 2.694, 17.712], [-8.021, 0.003, 17.742], [-10.48, 5.339, 15.402], [-11.405, -4.805, 15.402], [-2.158, -0.534, 15.402], [-4.932, 10.678, 15.402], [-7.706, 8.008, 15.402], [-0.308, 5.873, 15.402], [-3.082, 3.203, 15.402], [-5.857, 0.534, 15.402], [-8.631, -2.136, 15.402], [-1.233, 9.61, 15.402], [-4.007, 6.941, 15.402], [-6.781, 4.271, 15.402], [-9.556, 1.602, 15.402], [-7.398, 2.136, 14.143], [-8.322, 5.873, 14.143], [-11.097, 3.203, 14.143], [-1.849, 7.474, 14.143], [-4.624, 4.805, 14.143], [-9.247, -4.271, 14.143], [-12.021, 6.941, 14.143], [-2.774, 11.212, 14.143], [-5.548, 8.542, 14.143], [-10.172, -0.534, 14.143], [-0.925, 3.737, 14.143], [-3.699, 1.068, 14.143], [-6.473, -1.602, 14.143], [-8.939, 3.737, 11.796], [-9.864, 7.474, 11.796], [-0.616, 11.746, 11.796], [-3.391, 9.076, 11.796], [-6.165, 6.407, 11.796], [-10.788, -2.669, 11.796], [-1.541, 1.602, 11.796], [-4.315, -1.068, 11.796], [-7.09, -3.737, 11.796], [-11.713, 1.068, 11.796], [-2.466, 5.339, 11.796], [-5.24, 2.669, 11.796], [-8.014, 0.0, 11.796], [-5.857, 0.534, 10.541], [-6.781, 4.271, 10.541], [-9.556, 1.602, 10.541], [-0.308, 5.873, 10.541], [-3.082, 3.203, 10.541], [-7.706, 8.008, 10.541], [-10.48, 5.339, 10.541], [-1.233, 9.61, 10.541], [-4.007, 6.941, 10.541], [-8.631, -2.136, 10.541], [-11.405, -4.805, 10.541], [-2.158, -0.534, 10.541], [-4.932, 10.678, 10.541], [-7.398, 2.136, 8.265], [-8.322, 5.873, 8.265], [-11.097, 3.203, 8.265], [-1.849, 7.474, 8.265], [-4.624, 4.805, 8.265], [-9.247, -4.271, 8.265], [-12.021, 6.941, 8.265], [-2.774, 11.212, 8.265], [-5.548, 8.542, 8.265], [-10.172, -0.534, 8.265], [-0.925, 3.737, 8.265], [-3.699, 1.068, 8.265], [-6.473, -1.602, 8.265], [-4.315, -1.068, 7.0], [-5.24, 2.669, 7.0], [-8.014, 0.0, 7.0], [-10.788, -2.669, 7.0], [-1.541, 1.602, 7.0], [-6.165, 6.407, 7.0], [-8.939, 3.737, 7.0], [-11.713, 1.068, 7.0], [-2.466, 5.339, 7.0], [-7.09, -3.737, 7.0], [-9.864, 7.474, 7.0], [-0.616, 11.746, 7.0], [-3.391, 9.076, 7.0]]}, "structure_after_dft": {"cell_A": [[0.0, 13.881, 0.0], [-12.021, -6.941, 0.0], [0.0, 0.0, 34.714]], "symbols": ["In", "In", "Se", "Se", "In", "In", "Se", "Se", "In", "In", "Se", "Se", "In", "In", "Se", "Se", "In", "In", "Se", "Se", "In", "In", "Se", "Se", "In", "In", "Se", "Se", "In", "In", "Se", "Se", "In", "In", "Se", "Se", "In", "In", "Se", "Se", "In", "In", "Se", "Se", "In", "In", "Se", "Se", "As", "As", "As", "As", "As", "As", "As", "As", "As", "As", "As", "As", "As", "As", "As", "As", "As", "As", "As", "As", "As", "As", "As", "As", "As", "As", "As", "As", "As", "As", "As", "As", "As", "As", "As", "As", "As", "As", "As", "As", "As", "As", "As", "As", "As", "As", "As", "As", "As", "As", "As", "As", "As", "As", "As", "As", "As", "As", "As", "As", "As", "As", "As", "As", "As", "As", "As", "As", "As", "As", "As", "As", "As", "As", "As", "As", "As", "As", "As", "As", "As", "As", "As", "As", "As", "As", "As", "As", "As", "As", "As", "As", "As", "As", "As", "As", "As", "As", "As", "As", "As", "As", "As", "As"], "positions_A": [[-17.803, 1.528, 26.283], [-17.798, 1.529, 23.494], [-17.818, 3.838, 27.565], [-17.792, 3.833, 22.205], [-13.803, 1.524, 26.279], [-13.8, 1.513, 23.489], [-13.792, 3.832, 27.567], [-13.774, 3.839, 22.238], [-15.803, 4.984, 26.303], [-15.796, 4.97, 23.519], [-15.819, 7.304, 27.57], [-15.796, 7.288, 22.266], [-17.813, 8.467, 26.282], [-17.823, 8.461, 23.494], [-17.813, 10.778, 27.562], [-17.817, 10.773, 22.21], [-11.786, 4.997, 26.303], [-11.774, 4.995, 23.52], [-11.785, 7.314, 27.575], [-11.791, 7.332, 22.283], [-13.804, 8.472, 26.327], [-13.81, 8.472, 23.549], [-13.805, 10.801, 27.571], [-13.829, 10.777, 22.255], [-15.815, 11.947, 26.293], [-15.832, 11.947, 23.507], [-15.803, 14.259, 27.569], [-15.808, 14.246, 22.198], [-7.783, 5.007, 26.279], [-7.785, 5.015, 23.49], [-7.779, 7.312, 27.57], [-7.787, 7.335, 22.21], [-9.781, 8.479, 26.304], [-9.772, 8.495, 23.52], [-9.793, 10.8, 27.558], [-9.808, 10.799, 22.219], [-11.802, 11.948, 26.284], [-11.808, 11.956, 23.496], [-11.788, 14.265, 27.548], [-11.804, 14.256, 22.188], [-7.786, 11.937, 26.268], [-7.781, 11.941, 23.477], [-7.8, 14.25, 27.543], [-7.786, 14.243, 22.181], [-9.791, 15.411, 26.252], [-9.789, 15.41, 23.458], [-9.776, 17.712, 27.552], [-9.778, 17.742, 22.203], [-0.016, -0.015, 18.806], [-0.893, 3.725, 18.83], [-3.69, 1.095, 18.819], [-6.476, -1.579, 18.877], [-9.243, -4.297, 18.86], [-1.84, 7.473, 18.888], [-4.601, 4.811, 18.879], [-7.399, 2.148, 18.879], [-10.159, -0.543, 18.88], [-2.798, 11.233, 18.848], [-5.554, 8.544, 18.907], [-8.339, 5.851, 18.878], [-11.122, 3.194, 18.864], [-8.952, 3.726, 17.605], [-9.854, 7.452, 17.578], [-0.638, 11.724, 17.565], [-3.404, 9.07, 17.623], [-6.164, 6.409, 17.632], [-10.756, -2.673, 17.585], [-1.534, 1.609, 17.539], [-4.335, -1.051, 17.576], [-7.08, -3.738, 17.621], [-11.714, 1.053, 17.609], [-2.45, 5.35, 17.601], [-5.248, 2.699, 17.59], [-8.014, 0.013, 17.609], [-10.48, 5.339, 15.386], [-11.405, -4.805, 15.386], [-2.158, -0.534, 15.386], [-4.932, 10.678, 15.386], [-7.706, 8.008, 15.386], [-0.308, 5.873, 15.386], [-3.082, 3.203, 15.386], [-5.857, 0.534, 15.386], [-8.631, -2.136, 15.386], [-1.233, 9.61, 15.386], [-4.007, 6.941, 15.386], [-6.781, 4.271, 15.386], [-9.556, 1.602, 15.386], [-7.398, 2.136, 14.14], [-8.322, 5.873, 14.14], [-11.097, 3.203, 14.14], [-1.849, 7.474, 14.14], [-4.624, 4.805, 14.14], [-9.247, -4.271, 14.14], [-12.021, 6.941, 14.14], [-2.774, 11.212, 14.14], [-5.548, 8.542, 14.14], [-10.172, -0.534, 14.14], [-0.925, 3.737, 14.14], [-3.699, 1.068, 14.14], [-6.473, -1.602, 14.14], [-8.939, 3.737, 11.928], [-9.864, 7.474, 11.928], [-0.616, 11.746, 11.928], [-3.391, 9.076, 11.928], [-6.165, 6.407, 11.928], [-10.788, -2.669, 11.928], [-1.541, 1.602, 11.928], [-4.315, -1.068, 11.928], [-7.09, -3.737, 11.928], [-11.713, 1.068, 11.928], [-2.466, 5.339, 11.928], [-5.24, 2.669, 11.928], [-8.014, 0.0, 11.928], [-5.857, 0.534, 10.682], [-6.781, 4.271, 10.682], [-9.556, 1.602, 10.682], [-0.308, 5.873, 10.682], [-3.082, 3.203, 10.682], [-7.706, 8.008, 10.682], [-10.48, 5.339, 10.682], [-1.233, 9.61, 10.682], [-4.007, 6.941, 10.682], [-8.631, -2.136, 10.682], [-11.405, -4.805, 10.682], [-2.158, -0.534, 10.682], [-4.932, 10.678, 10.682], [-7.398, 2.136, 8.475], [-8.322, 5.873, 8.475], [-11.097, 3.203, 8.475], [-1.849, 7.474, 8.475], [-4.624, 4.805, 8.475], [-9.247, -4.271, 8.475], [-12.021, 6.941, 8.475], [-2.774, 11.212, 8.475], [-5.548, 8.542, 8.475], [-10.172, -0.534, 8.475], [-0.925, 3.737, 8.475], [-3.699, 1.068, 8.475], [-6.473, -1.602, 8.475], [-4.315, -1.068, 7.206], [-5.24, 2.669, 7.206], [-8.014, 0.0, 7.206], [-10.788, -2.669, 7.206], [-1.541, 1.602, 7.206], [-6.165, 6.407, 7.206], [-8.939, 3.737, 7.206], [-11.713, 1.068, 7.206], [-2.466, 5.339, 7.206], [-7.09, -3.737, 7.206], [-9.864, 7.474, 7.206], [-0.616, 11.746, 7.206], [-3.391, 9.076, 7.206]]}}], "run_times": ["starting structure from the learned potential PET-MAD, 2 runs (126 to 152 atoms): 47 to 53 s each on 16 vCPUs (AMD EPYC).", "r²SCAN+rVV10 relaxation in our DFT code, 2 runs (126 to 152 atoms): 1,117 to 1,852 s each on 60 vCPUs (Intel Xeon).", "r²SCAN+rVV10 single point in our DFT code, 2 runs (126 to 152 atoms): 183 to 290 s each on 60 vCPUs (AMD EPYC, Intel Xeon).", "r²SCAN+rVV10 single points on the whole and its two parts in our DFT code, 2 runs (126 to 152 atoms): 185 to 228 s each on 60 vCPUs (AMD EPYC, Intel Xeon)."]}